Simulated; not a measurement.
{"formula": "CaVO3", "space_group": "Pnma", "property": "quasiparticle band gap", "method": {"name": "G₀W₀ from HSE06, without phonons or spin–orbit coupling, but for the values that name the coupling", "program": "VASP 6.6.1", "known_error": "In our tests on 15 magnetic insulators of 3d metals, G₀W₀ from HSE06 was within 0.45 eV of the measured gap, mostly an optical one, in five of divalent manganese, and 0.8 to 1.8 eV too wide in the others, but in one more, which r²SCAN leaves nearly without a gap, it was 1.1 eV too narrow."}, "notes": ["The d orbitals of V are filled as in the ground state, but neither HSE06 nor G₀W₀ has a U.", "HSE06 can hold up moments and open a false gap in a compound that is really a metal, as many with one d electron or a mixed valence are.", "VASP gives the quasiparticle levels, in the ground state's magnetic order, and our own scripts extrapolate them in k-points and basis and interpolate them between k-points.", "Coordinates of k are in the reciprocal axes of the conventional cell.", "The remaining notes are on the crystal's structure and ground state.", "r²SCAN+U can choose the wrong magnetic order, or give one to a crystal that really has none.", "A U can give moments to a compound with one d electron that really has none, as it does the metal SrVO₃, and VO₂, whose ions really pair."], "structure": {"cell": {"a": 5.302, "b": 7.669, "c": 5.296}, "sites": [["Ca", "4c", 0.036, 0.25, 0.4961], ["V", "4a", 0, 0, 0], ["O", "4c", 0.4851, 0.25, 0.5677], ["O", "8d", 0.2183, 0.5343, 0.7011]], "relaxed_in": "r²SCAN+U (U = 1 eV on V)", "starting_structure": "a calculated one from the Materials Project"}, "values": {"band_gap_eV": 1.7, "gap_type": "indirect, but nearly direct", "valence_top_at": "zone-boundary point k = (0, 0, 0.5)", "conduction_bottom_at": "Γ", "least_direct_gap_eV": 1.78, "least_direct_gap_at": "zone-boundary point k = (0, 0.5, 0)", "numerical_error_eV": 0.15, "band_gap_with_spin_orbit_eV": 1.7, "band_gap_in_HSE06_eV": 1.79, "quasiparticle_weight_at_valence_top": 0.73, "quasiparticle_weight_at_conduction_bottom": 0.74}, "ground_state": {"method": "r²SCAN+U", "program": "our DFT code", "energy_above_hull_meV_per_atom": 0, "band_gap_eV": 0.34, "magnetic_order": "antiferromagnetic"}, "notes_on_the_results": {"notes": ["By their charge within the atoms' spheres, the states at the top are 56% V d and 31% O p, and those at the bottom 76% V d. In these runs HSE06's own gap is 1.79 eV. The electrons' permittivity ε∞, in the RPA on HSE06's orbitals, is 5.4 on the finest mesh. The quasiparticles' weights Z are 0.73 at the top and 0.74 at the bottom.", "Convergence: meshes of 4 and 8 k-points, with the screening and the empty bands cut off at 100 eV, put the two edge states 1.67 eV apart. Extrapolating the mesh changes that by 0.00 eV, and extrapolating the basis by +0.03 eV. These steps are numerical, and only their sum is G₀W₀'s gap. The basis's effect was found by G₀W₀ from r²SCAN+U on a coarse mesh, with cutoffs of up to 370 eV, and carried to these states by a fit on their orbitals. The gap's numerical error is about ±0.15 eV, mostly from the basis.", "With spin–orbit coupling and the spins along c, the gap is 1.70 eV. The shifts are those of like states in PBEsol+U, at the edges' k-points and others near them in energy. They are found in a fixed potential, so any reordering of the d orbitals is left out. Self-consistent r²SCAN+U was tried first, but didn't finish, or didn't reach this state or find its like levels."]}, "run_times": {"this_property": ["Our DFT code, r²SCAN+U single point with band energies (20 atoms, 200 k-points, bands at 1 k-point, spin-polarised): 18 s on 16 vCPUs (AMD EPYC)."]}}